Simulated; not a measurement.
{"subject": "4H-SiC with Te on 2.78% of the Si sites (1.3×10²¹ cm⁻³)", "series": ["Dopants on 2.78% of the Si sites of 4H-SiC (1.3×10²¹ cm⁻³)", "Te on Si in 4H-SiC"], "host": {"name": "4H-SiC", "space_group": "P6_3mc", "conventional_vectors_ang": {"a": [1.539, -2.665, 0.0], "b": [-3.078, 0.0, 0.0], "c": [0.0, 0.0, -10.077]}, "about": "Its lattice was relaxed beforehand in our DFT code, with r²SCAN.", "conduction_edge_at": "M", "valence_edge_at": "Γ"}, "cell": {"about": "One neutral dopant in a periodic cell with the undoped lattice, so the dopants form an ordered array, all of them substitutional, with no pairs, clusters or compensating defects. It doesn't show whether so much can be dissolved, or how much of it would be active in a real sample. In particular, one neutral dopant can't form a negative DX centre by taking another's electron.", "formula": "Si35C36Te", "nearest_dopants_apart_ang": 9.2, "vectors_ang": [[9.233, 0.0, 0.0], [-4.617, 7.996, 0.0], [0.0, 0.0, 10.077]]}, "structure": {"method": "r²SCAN in VASP 6.6.1 (our patched build), on a k-mesh of 3×3×3, through Γ, with our own optimiser. PBEsol first relaxed 12 starts with no symmetry in a cell of 72 atoms: the dopant on each of the 2 distinct sites, and on the best one or two, with its neighbours moved out or in, with a bond broken in either of two ways, and shaken. r²SCAN then relaxed the lowest few there, each with the symmetry that it nearly had, and the best once more with no symmetry and a bond stretched. A form with less symmetry is taken only if it's lower by about 0.03 eV. In r²SCAN, a dopant whose valence differs from the replaced atom's began with a moment, and unless one is given lost it, or was lower without it. A hybrid's own relaxation, which wasn't run, might trap a carrier that this leaves free.", "known_error": "The search can miss a lower form for a dopant with two or more spare electrons. ", "site": "Si 2a, beside 4 C (quasi-cubic)", "point_group": "m", "keeps_the_site's_symmetry": false, "dopant's_move_ang": 0.37, "bonds_ang": ["C 2.090", "C 2.090", "C 2.103", "C 2.219"], "the_replaced_atom's_bonds_ang": ["C 1.883", "C 1.883", "C 1.883", "C 1.889"], "atoms_near_the_dopant_ang": ["Te 0.000 0.000 0.000", "C -0.343 -1.858 -0.894", "C 1.437 1.226 -0.894", "C -0.390 0.225 2.054", "C -1.809 1.045 -0.748", "Si 1.241 -0.716 2.398", "Si 1.263 -2.526 -0.128", "Si 2.819 0.169 -0.128", "Si 1.264 2.889 -0.136", "Si -1.870 -2.539 -0.136", "Si -1.902 -0.721 2.464", "Si -0.326 2.008 2.464", "Si -0.305 -1.656 -2.727", "Si 1.282 1.092 -2.727", "C -0.277 0.160 -3.273", "C 1.221 -2.498 1.763", "C 2.773 0.192 1.763", "C 2.778 -1.604 -0.777", "Si -1.809 2.826 -0.118", "Si -3.352 0.154 -0.118", "Si -1.816 1.049 -2.650", "C 1.227 2.836 1.756", "C -1.843 -2.481 1.756", "C -0.288 3.730 -0.759", "C -3.374 -1.615 -0.759", "C -1.845 2.848 1.767", "C -3.389 0.174 1.767", "Si -0.307 -3.385 2.392", "Si 2.778 1.958 2.392", "Si 2.781 -1.606 -2.667"], "other_forms": [{"energy_over_it_eV": 0.09, "site": "Si 2b, beside 4 C (hexagonal)", "point_group": "3m", "keeps_the_site's_symmetry": true, "dopant's_move_ang": 0.36, "bonds_ang": ["C 2.069", "C 2.069", "C 2.069", "C 2.276"]}, {"energy_over_it_eV": 0.12, "site": "Si 2b, beside 4 C (hexagonal)", "point_group": "m", "keeps_the_site's_symmetry": false, "dopant's_move_ang": 0.39, "bonds_ang": ["C 2.077", "C 2.077", "C 2.098", "C 2.262"]}, {"energy_over_it_eV": 0.3, "site": "Si 2a, beside 4 C (quasi-cubic)", "point_group": "3m", "keeps_the_site's_symmetry": true, "dopant's_move_ang": 0.01, "bonds_ang": ["C 2.121", "C 2.121", "C 2.121", "C 2.123"]}], "notes": ["Another site or form lies close, and the other methods might prefer it."]}, "lattice_strain": {"method": "r²SCAN in VASP 6.6.1 (our patched build): the doped cell's stress, less the undoped cell's and corrected for the plane waves' cutoff and the forces left on its atoms, over the host's stiffness. This is the strain that would free the cell, to first order, averaged over the dopant's orientations. It includes the free carriers' own effect. The bands below are at the undoped lattice, and the gap's further change is the undoped host's under this strain, in r²SCAN.", "known_error": "Against measured lattices, for 17 dopants in Si, Ge, diamond, GaAs, GaSb and two oxides, the median error in the strain over the dopants' density was 0.25 Å³, or 9%, with every sign right, which passed our check. In those oxides, Nb's in SrTiO₃ was 1% too large, and Sn's in In₂O₃ 37% too small. It has no layered host.", "mean_linear_strain_percent": 0.494, "by_axis_percent": {"across c": 0.392, "along c": 0.698}, "linear_strain_over_the_dopants'_density_ang3": 3.67, "gap's_further_change_eV": -0.026}, "bands": {"method": "Each method is a self-consistent run in VASP 6.6.1 (our patched build) on the structure above, with a Gaussian smearing of 0.08 eV and no spin–orbit coupling. Our own script unfolds its orbitals by projecting them on the host's Bloch states. A doped cell's band edge is where most of the weight of the host's edge state has gone, so the dopant's own states may lie in the gap beyond it. Where the dopant splits degenerate states, an edge or valley is the mean of those that fold onto one k-point of the cell. Changes are from the same cell with no dopant, and an edge's own shift is against the mean potential at the cores of the host's atoms beyond the dopant's neighbours. A share on an atom is that of the weight within all the atoms' spheres. Carriers count as free where over half of their orbital (or 35%, if that gives a whole number of them) lies on the host's few states nearest the edge, or nearly all on its nearest dozen, and the edge itself holds some. Two filled orbitals that share one such state evenly count as one. The plane waves reach 430 eV, with the PAW files C_GW, Si_GW and Te_GW. Levels are from the doped cell's valence edge, and their ranges are over the k-points that were run. The dopant's own are the states with over a quarter of their weight on it, within the energies that were looked at. For these levels, an edge that isn't well defined is taken as the undoped cell's, aligned by the potential at the cores, or, in a cell with no free carriers or partly filled band, as its lowest empty level, if that is higher.", "known_error": "Which of a dopant's carriers are bound, and its own levels, weren't checked against measurements, and one dopant in a cell can't be a mixture of charge states. Mo on 6.25% of In₂O₃'s In sites has no free electrons here in HSE06, though measured Mo-doped films have 2 to 5×10²⁰ cm⁻³. In our tests on F in ZnO and Al in Si, a cutoff of 620 eV with finer grids moved the meta-GGAs' change of gap, Fermi level and mass by at most 1%. For Al in 54 atoms of Si, a finer k-mesh moved HSE06's by 3%, 1% and under 1%. The array's shape matters. For 147 dopants in two shapes of cell, scaled to one concentration, r²SCAN's change of gap differed by a median of 0.012 eV (28% of it), and for one in ten by over 0.04 eV, or more than its own size.", "HSE06, a screened hybrid": {"k_mesh": "2×2×2, shifted off Γ", "spin": "It was run without spin.", "outcome": "It gives no free carriers.", "undoped_gap_eV": 3.137, "conduction_edge": {"note": "It isn't well defined, since the dopant spreads its weight over levels that lie well apart.", "split_between": [{"shift_eV": -1.129, "weight_percent": 32}, {"shift_eV": -0.109, "weight_percent": 9}, {"shift_eV": 0.222, "weight_percent": 54}]}, "valence_edge": {"shift_eV": -0.051, "weight_kept_percent": 97, "on_the_dopant_percent": 1.0}, "gap_between_the_cell's_filled_and_empty_bands_at_the_k_points_run_eV": 0.872, "conduction_band_at_the_level_that_one_electron_for_each_dopant_would_reach": {"slope_over_the_undoped_band's": 0.89, "at_each_pair_of_k_points": [0.64, 0.91, 0.97, 0.95], "with_only_the_seven_nearest_put_down_to_the_array": 0.86, "with_the_array's_own_slowing": 0.75, "weight_kept_percent": 78, "on_the_dopant_percent": 15.0, "mostly_in_its_shell": "s", "on_the_replaced_atom_when_undoped_percent": 1.9}, "impurity_bands_in_the_gap": [{"range_at_its_few_k_points_eV": [1.92, 2.21], "on_the_dopant_percent": 33, "on_its_neighbours_percent": 33, "can_hold_electrons": 2}], "dopant's_own_levels": [{"shell": "p", "range_at_its_few_k_points_eV": [1.92, 2.21], "on_the_dopant_percent": 33}], "energies_looked_at_eV": [-1.0, 6.3], "notes": ["Its k-mesh is too coarse to give a wide band's mean level or filling, and may part one such band into several entries."]}, "r²SCAN, a meta-GGA": {"k_mesh": "6×6×6, shifted off Γ", "spin": "It was run without spin.", "outcome": "It gives no free carriers.", "undoped_gap_eV": 2.605, "conduction_edge": {"note": "It isn't well defined, since the dopant spreads its weight over levels that lie well apart.", "split_between": [{"shift_eV": -0.821, "weight_percent": 39}, {"shift_eV": 0.244, "weight_percent": 49}]}, "valence_edge": {"shift_eV": -0.051, "weight_kept_percent": 97, "on_the_dopant_percent": 0.8}, "gap_between_the_cell's_filled_and_empty_bands_at_the_k_points_run_eV": 0.411, "impurity_bands_in_the_gap": [{"mean_eV": 1.91, "range_eV": [1.71, 2.13], "filled_percent": 100, "on_the_dopant_percent": 32, "on_its_neighbours_percent": 33, "can_hold_electrons": 2}], "dopant's_own_levels": [{"shell": "p", "lies": "in the gap", "mean_eV": 1.91, "range_eV": [1.72, 2.13], "filled_percent": 100, "on_the_dopant_percent": 32}], "energies_looked_at_eV": [-1.2, 5.6]}, "TASK, a meta-GGA made for band gaps": {"k_mesh": "6×6×6, shifted off Γ", "spin": "It was run without spin.", "outcome": "It gives no free carriers.", "undoped_gap_eV": 2.955, "conduction_edge": {"note": "It isn't well defined, since the dopant spreads its weight over levels that lie well apart.", "split_between": [{"shift_eV": -1.008, "weight_percent": 35}, {"shift_eV": 0.239, "weight_percent": 53}]}, "valence_edge": {"shift_eV": -0.049, "weight_kept_percent": 97, "on_the_dopant_percent": 0.8}, "gap_between_the_cell's_filled_and_empty_bands_at_the_k_points_run_eV": 0.613, "impurity_bands_in_the_gap": [{"mean_eV": 2.06, "range_eV": [1.86, 2.28], "filled_percent": 100, "on_the_dopant_percent": 32, "on_its_neighbours_percent": 34, "can_hold_electrons": 2}], "dopant's_own_levels": [{"shell": "p", "lies": "in the gap", "mean_eV": 2.06, "range_eV": [1.86, 2.28], "filled_percent": 100, "on_the_dopant_percent": 32}], "energies_looked_at_eV": [-1.0, 6.2]}, "LAK, a meta-GGA made for gaps and bonding": {"k_mesh": "6×6×6, shifted off Γ", "spin": "It was run without spin.", "outcome": "It gives no free carriers.", "undoped_gap_eV": 3.008, "conduction_edge": {"note": "It isn't well defined, since the dopant spreads its weight over levels that lie well apart.", "split_between": [{"shift_eV": -1.011, "weight_percent": 33}, {"shift_eV": -0.148, "weight_percent": 9}, {"shift_eV": 0.208, "weight_percent": 54}]}, "valence_edge": {"shift_eV": -0.049, "weight_kept_percent": 97, "on_the_dopant_percent": 0.9}, "gap_between_the_cell's_filled_and_empty_bands_at_the_k_points_run_eV": 0.612, "impurity_bands_in_the_gap": [{"mean_eV": 2.09, "range_eV": [1.92, 2.3], "filled_percent": 100, "on_the_dopant_percent": 33, "on_its_neighbours_percent": 33, "can_hold_electrons": 2}], "dopant's_own_levels": [{"shell": "p", "lies": "in the gap", "mean_eV": 2.09, "range_eV": [1.92, 2.3], "filled_percent": 100, "on_the_dopant_percent": 33}], "energies_looked_at_eV": [-1.2, 5.9]}, "agreement": "The methods agree on the number of free carriers."}, "run_times": ["PBEsol relaxation of a doped cell in VASP, 12 runs (72 atoms): 255 to 819 s each on 8 vCPUs (AMD EPYC, Intel Xeon).", "r²SCAN relaxation of a doped cell in VASP, 6 runs (72 atoms): 606 to 1,263 s each on 32 vCPUs (AMD EPYC).", "r²SCAN bands of the doped cell in VASP (72 atoms): 1,229 s on 32 vCPUs (AMD EPYC).", "r²SCAN stress of the doped cell in VASP (72 atoms): 1,480 s on 32 vCPUs (AMD EPYC).", "r²SCAN stress of the undoped cell in VASP (72 atoms): 927 s on 32 vCPUs (AMD EPYC).", "r²SCAN bands of the undoped cell in VASP (72 atoms): 399 s on 32 vCPUs (Intel Xeon).", "TASK bands of the doped cell in VASP (72 atoms): 950 s on 32 vCPUs (Intel Xeon).", "TASK bands of the undoped cell in VASP (72 atoms): 438 s on 32 vCPUs (AMD EPYC).", "LAK bands of the doped cell in VASP (72 atoms): 648 s on 32 vCPUs (AMD EPYC).", "LAK bands of the undoped cell in VASP (72 atoms): 534 s on 32 vCPUs (AMD EPYC).", "HSE06 bands of the doped cell in VASP (72 atoms): 2,227 s on 32 vCPUs (AMD EPYC).", "HSE06 bands of the undoped cell in VASP (72 atoms): 2,150 s on 32 vCPUs (AMD EPYC)."]}